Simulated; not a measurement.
{"material": "amorphous SiO₂/largely crystalline HfO₂ with an oxide layer of 75% Sn and 25% W", "family": "dipole layers between amorphous silica and largely crystalline hafnia", "design": {"dopant": "Sn", "codopant": "W", "share": 25}, "added_cations_1e14_per_cm2": {"Sn": 5.44, "W": 1.81}, "method": "Learned potentials made this structure. NEP89 quenched the two films, and PET-MAD relaxed them, and then, with every mass set to 25 u, melted the middle of the stack at 5000 K, held it at 3200 K for 4.5 ps, cooled it to 1400 K in 9 ps and then to 100 K, and relaxed it. r²SCAN at 500 eV (PAW, Γ point, dipole correction) then relaxed it for up to 12 steps, towards 0.12 eV/Å. Atoms tagged 0 stayed where the potentials put them, and those tagged 2 moved as one body. The undoped stacks' and crystalline oxides' values were calculated beforehand in the DFT code, with the same PAW files. A threshold shift is the vacuum step of a blank, which is the same stack with a layer of HfO₂, less this stack's.", "check_against_measurements": "This method missed its check: for six elements, differences between mean shifts were 0.32 V off, where 0.25 was allowed and predicting no change gives 0.44. That supports a large change's direction, and not its size. The other quantities are unchecked. No measured shift was compared for Sn. No measured shift was compared for W.", "limits": "There is no silicon channel, gate metal or fixed charge, and the layer was put at the interface by hand. The potentials have no explicit long-range electrostatics. PET-MAD's energies favour large dipoles more than r²SCAN's do, so it probably exaggerates differences between layers. The slab's free faces can set its gap. The melt's height is fixed by an assumed volume for each oxide, which the added thickness mostly repeats.", "note": "This is one small glass. Its step scatters from glass to glass by 0.6 to 1.2 V, depending on the layer, so only the mean of many is a prediction. A state's shares are as the DFT code divides it among the atoms, and another division would give other shares.", "zero_of_the_shifts": "The blank only adds HfO₂ to HfO₂, which should shift nothing, yet its vacuum step lies 0.26 ± 0.05 V from that of the stack with no layer, for an unknown cause. So the zero of these shifts is unsure by about that much, and those from the blank were mostly more negative than the measured ones. This layer's mean shift is negative from the blank and positive from the stack with no layer, so the calculation doesn't show which way it moves a threshold.", "threshold_shift_of_all_cells_V": {"mean": -0.111, "standard_error": 0.076, "cells": 116, "mean_from_the_stack_with_no_layer": 0.153}, "r2SCAN": {"vacuum_step_hafnia_less_silica_eV": -1.547, "slab_gap_eV": 2.857, "highest_filled_state_shares": {"Si": 0.0, "O": 0.95, "Hf": 0.05, "Sn": 0.0, "W": 0.0}, "lowest_empty_state_shares": {"Si": 0.02, "O": 0.48, "Hf": 0.05, "Sn": 0.2, "W": 0.25}, "threshold_shift_V": 0.021, "largest_force_left_eV_per_angstrom": 0.345, "dopants": {"Sn": {"effective_coordination_number": 4.8, "oxygen_bond_angstrom": 2.021, "share_of_its_oxygens_on_Si": 0.38, "share_of_its_oxygens_on_Hf": 0.42}, "W": {"effective_coordination_number": 4.36, "oxygen_bond_angstrom": 1.83, "share_of_its_oxygens_on_Si": 0.3, "share_of_its_oxygens_on_Hf": 0.5}}, "Si_O_Si_bridges": 39, "oxygens_on_one_Si": 19, "O_O_bonds": 0}, "structure_from_the_learned_potentials": {"cell_angstrom": [10.5, 10.5, 30.0], "elements": "Si Si O O Si O Si O Si Si O O O O O O Si O O Si O O Si O O O O O Si O O O O Si O O Si Si O O Si O Si Si O O Si Si O O O O O O Si O O O O O O O Si O O Si O Si Si O O Si O O O Hf Hf O Hf Hf O Hf Hf O O O O O O Hf O O O O O O O O O Hf Hf O O O Hf Hf O O O Hf O O O O Hf O Hf O O Hf Hf O Hf Hf Hf Hf O O O O O Hf O Hf O O O O O Hf O O O Hf O O Sn O O O O O O O W O Sn O Sn Sn Sn W O O Sn O O O O O", "tags": "10101111000111100010000110110000000110011110001110101001110001100001000111221222111212212211122122212112111212222121112212112121112222112121112211111111111111111111111111", "positions_angstrom": [[3.36, 6.615, 17.974], [3.743, 7.962, 6.276], [0.939, 7.714, 12.637], [6.683, 7.696, 8.171], [10.061, 8.501, 12.337], [1.249, 7.747, 9.632], [7.384, 9.969, 15.571], [2.724, 5.635, 9.366], [7.82, 4.75, 7.329], [2.595, 2.684, 7.605], [5.491, 1.182, 6.442], [2.432, 0.666, 12.55], [6.962, 5.483, 12.749], [6.946, 4.512, 15.095], [6.028, 9.774, 10.605], [7.615, 5.301, 8.847], [2.109, 6.927, 8.585], [10.08, 1.79, 8.442], [5.909, 6.736, 10.551], [6.416, 6.373, 9.055], [4.412, 10.348, 8.404], [3.906, 3.559, 7.925], [4.159, 0.345, 6.868], [5.064, 10.447, 12.879], [6.447, 8.16, 12.618], [9.396, 4.462, 7.166], [7.859, 2.885, 13.271], [4.216, 1.064, 10.681], [6.806, 7.455, 6.559], [1.114, 6.364, 7.453], [6.284, 1.548, 8.939], [2.072, 2.208, 9.042], [2.573, 7.153, 5.424], [4.028, 4.717, 9.046], [5.128, 5.672, 8.393], [0.503, 1.595, 10.983], [0.066, 8.822, 9.39], [6.64, 1.864, 7.373], [7.368, 5.939, 6.304], [2.955, 4.56, 20.029], [1.305, 1.843, 12.395], [9.83, 9.736, 13.313], [6.548, 9.982, 12.276], [9.496, 8.738, 6.631], [3.752, 9.564, 5.976], [1.523, 3.654, 6.932], [3.755, 0.051, 11.88], [0.77, 1.308, 9.425], [4.52, 4.046, 10.418], [0.493, 5.216, 5.236], [8.939, 7.295, 12.433], [6.892, 3.44, 7.096], [2.989, 2.205, 17.914], [9.544, 8.254, 8.192], [1.056, 6.641, 5.861], [3.48, 6.062, 12.517], [9.828, 8.979, 10.795], [0.868, 10.216, 9.105], [3.296, 7.754, 7.84], [2.926, 1.389, 6.715], [8.011, 1.134, 6.976], [7.743, 0.488, 11.851], [6.777, 4.012, 13.515], [10.473, 7.84, 5.679], [5.292, 7.533, 5.943], [9.605, 1.288, 6.948], [10.063, 10.273, 6.566], [5.32, 0.419, 9.644], [0.107, 3.94, 6.228], [7.954, 8.522, 6.089], [10.096, 2.412, 5.839], [7.543, 6.96, 13.074], [5.983, 2.296, 21.121], [8.665, 0.619, 18.809], [1.998, 4.09, 22.947], [8.717, 0.589, 24.329], [9.925, 4.27, 20.602], [4.716, 7.595, 22.753], [3.471, 0.591, 24.338], [6.132, 2.341, 23.228], [9.886, 6.517, 16.563], [2.058, 7.065, 14.081], [8.804, 1.046, 13.42], [9.968, 4.093, 22.743], [0.697, 2.465, 21.079], [9.967, 0.592, 22.747], [4.767, 2.345, 24.705], [6.048, 9.533, 21.025], [4.716, 0.595, 22.751], [0.884, 5.841, 23.228], [0.334, 4.02, 18.807], [8.356, 9.029, 16.482], [6.049, 4.001, 19.16], [9.966, 7.592, 22.744], [1.997, 7.593, 22.948], [7.721, 7.752, 19.253], [10.015, 2.344, 24.703], [7.575, 9.342, 24.752], [7.574, 5.837, 24.758], [7.321, 9.629, 19.506], [6.132, 9.341, 23.231], [0.968, 0.6, 19.278], [7.394, 5.747, 17.443], [2.324, 2.342, 24.764], [9.652, 7.556, 20.537], [9.942, 0.755, 20.584], [9.445, 4.278, 15.734], [2.325, 9.342, 24.763], [8.779, 9.519, 20.838], [3.469, 7.592, 24.34], [7.246, 0.591, 22.937], [4.717, 4.099, 22.753], [1.996, 0.592, 22.95], [2.506, 9.785, 17.746], [0.884, 2.341, 23.232], [0.149, 0.1, 16.645], [4.669, 4.017, 20.714], [0.736, 9.159, 21.003], [10.016, 9.338, 24.703], [8.72, 7.588, 24.33], [7.176, 2.362, 19.283], [7.573, 2.339, 24.752], [4.728, 0.613, 20.682], [6.612, 6.027, 19.354], [0.883, 9.341, 23.232], [4.055, 9.167, 15.639], [7.247, 4.091, 22.938], [3.134, 0.364, 15.33], [3.884, 8.112, 13.962], [3.494, 2.182, 20.685], [7.243, 7.589, 22.945], [3.469, 4.091, 24.339], [10.015, 5.839, 24.7], [8.72, 4.089, 24.328], [0.441, 5.999, 21.061], [0.659, 2.614, 16.551], [4.766, 5.842, 24.715], [8.176, 0.971, 15.561], [2.323, 5.842, 24.759], [2.04, 2.926, 19.465], [5.984, 0.701, 19.02], [8.548, 5.666, 20.253], [4.768, 9.344, 24.709], [6.129, 5.839, 23.236], [2.077, 3.275, 12.408], [1.544, 5.356, 14.869], [1.991, 1.034, 16.716], [5.835, 5.688, 21.147], [7.787, 6.966, 14.714], [1.342, 8.287, 15.482], [3.448, 9.037, 11.32], [0.034, 8.375, 18.721], [2.423, 5.371, 17.544], [2.5, 7.559, 19.067], [1.862, 9.251, 19.386], [8.718, 2.493, 20.572], [3.78, 4.12, 12.187], [7.294, 9.97, 13.953], [9.394, 1.659, 17.011], [4.625, 7.571, 11.835], [0.788, 4.751, 16.606], [8.205, 5.581, 15.918], [5.245, 3.538, 13.314], [0.158, 1.825, 13.506], [10.291, 8.541, 16.667], [4.784, 6.367, 18.682], [8.161, 2.985, 17.695], [3.71, 7.538, 16.696], [3.226, 9.793, 20.409], [5.9, 9.751, 16.158]]}, "structure_after_r2SCAN": {"cell_angstrom": [10.5, 10.5, 30.0], "elements": "Si Si O O Si O Si O Si Si O O O O O O Si O O Si O O Si O O O O O Si O O O O Si O O Si Si O O Si O Si Si O O Si Si O O O O O O Si O O O O O O O Si O O Si O Si Si O O Si O O O Hf Hf O Hf Hf O Hf Hf O O O O O O Hf O O O O O O O O O Hf Hf O O O Hf Hf O O O Hf O O O O Hf O Hf O O Hf Hf O Hf Hf Hf Hf O O O O O Hf O Hf O O O O O Hf O O O Hf O O Sn O O O O O O O W O Sn O Sn Sn Sn W O O Sn O O O O O", "tags": "10101111000111100010000110110000000110011110001110101001110001100001000111221222111212212211122122212112111212222121112212112121112222112121112211111111111111111111111111", "positions_angstrom": [[3.631, 7.514, 17.817], [3.743, 7.962, 6.276], [1.009, 7.927, 12.57], [6.683, 7.696, 8.171], [10.092, 8.64, 12.308], [1.254, 7.761, 9.627], [7.569, 10.384, 15.529], [2.722, 5.631, 9.36], [7.82, 4.75, 7.329], [2.595, 2.684, 7.605], [5.491, 1.182, 6.442], [2.438, 0.737, 12.526], [6.949, 5.672, 12.818], [6.964, 4.624, 15.148], [6.014, 9.822, 10.645], [7.615, 5.301, 8.847], [2.109, 6.927, 8.585], [10.08, 1.79, 8.442], [5.943, 6.786, 10.553], [6.416, 6.373, 9.055], [4.412, 10.348, 8.404], [3.906, 3.559, 7.925], [4.159, 0.345, 6.868], [5.063, 10.539, 12.93], [6.548, 8.321, 12.631], [9.396, 4.462, 7.166], [7.871, 3.095, 13.196], [4.26, 1.142, 10.681], [6.806, 7.455, 6.559], [1.114, 6.364, 7.453], [6.284, 1.548, 8.939], [2.072, 2.208, 9.042], [2.573, 7.153, 5.424], [4.028, 4.717, 9.046], [5.128, 5.672, 8.393], [0.489, 1.635, 10.985], [0.065, 8.826, 9.381], [6.64, 1.864, 7.373], [7.368, 5.939, 6.304], [3.247, 5.306, 19.769], [1.345, 1.949, 12.358], [9.851, 9.948, 13.189], [6.595, 10.111, 12.274], [9.496, 8.738, 6.631], [3.752, 9.564, 5.976], [1.523, 3.654, 6.932], [3.759, 0.132, 11.85], [0.768, 1.316, 9.426], [4.539, 4.068, 10.423], [0.493, 5.216, 5.236], [9.02, 7.412, 12.561], [6.892, 3.44, 7.096], [3.175, 2.924, 17.654], [9.544, 8.254, 8.192], [1.056, 6.641, 5.861], [3.526, 6.214, 12.442], [9.764, 8.987, 10.748], [0.874, 10.225, 9.123], [3.296, 7.754, 7.84], [2.926, 1.389, 6.715], [8.011, 1.134, 6.976], [7.71, 0.664, 11.769], [6.776, 4.184, 13.542], [10.473, 7.84, 5.679], [5.292, 7.533, 5.943], [9.605, 1.288, 6.948], [10.063, 10.273, 6.566], [5.315, 0.442, 9.636], [0.107, 3.94, 6.228], [7.954, 8.522, 6.089], [10.096, 2.412, 5.839], [7.602, 7.112, 13.16], [6.289, 3.169, 20.986], [8.93, 1.459, 18.631], [2.306, 4.988, 22.829], [9.026, 1.486, 24.211], [10.267, 5.152, 20.478], [5.024, 8.492, 22.636], [3.779, 1.489, 24.221], [6.44, 3.238, 23.11], [10.075, 6.924, 16.697], [2.174, 7.392, 14.027], [8.865, 1.276, 13.267], [10.277, 4.991, 22.625], [0.973, 3.355, 20.961], [10.276, 1.49, 22.629], [5.075, 3.242, 24.587], [6.349, 10.398, 20.921], [5.025, 1.492, 22.633], [1.193, 6.739, 23.111], [0.65, 4.805, 18.645], [8.541, 9.451, 16.414], [6.284, 4.835, 19.038], [10.274, 8.49, 22.626], [2.305, 8.491, 22.831], [7.993, 8.589, 19.175], [10.323, 3.241, 24.585], [7.883, 10.24, 24.635], [7.883, 6.734, 24.64], [7.597, 10.467, 19.393], [6.44, 10.239, 23.113], [1.242, 1.466, 19.217], [7.707, 6.271, 17.482], [2.633, 3.239, 24.646], [9.885, 8.379, 20.457], [10.218, 1.642, 20.461], [9.748, 4.847, 15.417], [2.634, 10.239, 24.645], [9.056, 10.41, 20.702], [3.778, 8.489, 24.222], [7.555, 1.488, 22.819], [5.025, 4.996, 22.635], [2.305, 1.489, 22.832], [2.653, 10.544, 17.729], [1.192, 3.238, 23.114], [0.334, 0.589, 16.511], [4.926, 4.864, 20.594], [1.006, 10.061, 20.923], [10.324, 10.235, 24.585], [9.029, 8.485, 24.212], [7.442, 3.247, 19.07], [7.882, 3.236, 24.634], [5.048, 1.473, 20.574], [6.867, 6.89, 19.225], [1.192, 10.238, 23.114], [4.419, 9.789, 15.194], [7.555, 4.989, 22.82], [3.266, 0.851, 15.192], [4.033, 8.287, 13.831], [3.777, 2.995, 20.535], [7.552, 8.487, 22.827], [3.778, 4.988, 24.222], [10.324, 6.736, 24.582], [9.028, 4.986, 24.21], [0.75, 6.875, 20.937], [0.8, 3.178, 16.477], [5.075, 6.74, 24.597], [8.35, 1.366, 15.405], [2.632, 6.739, 24.642], [2.332, 3.619, 19.281], [6.287, 1.573, 18.905], [8.838, 6.512, 20.194], [5.077, 10.241, 24.591], [6.438, 6.736, 23.118], [2.134, 3.359, 12.309], [1.816, 5.66, 14.827], [2.152, 1.63, 16.576], [6.089, 6.552, 21.008], [7.816, 7.074, 14.798], [1.393, 8.606, 15.364], [3.487, 9.132, 11.275], [0.306, 9.084, 18.69], [2.671, 6.33, 17.339], [2.838, 8.357, 19.05], [2.153, 10.022, 19.359], [9.007, 3.397, 20.322], [3.803, 4.279, 12.184], [7.363, 10.207, 13.927], [9.578, 2.188, 16.78], [4.71, 7.698, 11.804], [1.007, 5.433, 16.614], [8.27, 5.653, 15.936], [5.242, 3.709, 13.356], [0.22, 2.02, 13.493], [10.467, 8.952, 16.65], [5.099, 7.261, 18.444], [8.375, 3.725, 17.304], [3.913, 8.533, 16.584], [3.537, 10.656, 20.302], [6.1, 10.367, 16.159]]}, "run_times": ["melt and quench of 2 cells with the learned potential PET-MAD, 64 runs (170 atoms): 2,104 to 5,144 s each on 4 vCPUs (AMD EPYC, Intel Xeon).", "r²SCAN relaxation, 128 runs (170 atoms): 124 to 938 s each on 16 vCPUs (AMD EPYC, Intel Xeon).", "HSE06 single point, 3 runs (170 atoms): 432 to 1,078 s each on 16 vCPUs (AMD EPYC, Intel Xeon)."]}